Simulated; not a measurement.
{"title": "GaCl₃(g) + NH₂* → NH(GaCl₂)* + HCl(g), at a surface Al atom on AlN(10-10)", "sort": "exchange with a surface group", "process": "epitaxy on AlN from the vapour, or its doping, pretreatment or contamination", "equation": "GaCl₃(g) + NH₂* → NH(GaCl₂)* + HCl(g)", "surface": "AlN(10-10): the unreconstructed m-plane. It is clean but for the reacting site. The site is two bonded surface atoms (Al and N), of which the first bears NH₂ and the second H. The step takes place at the first of those two atoms. In the equation, * marks a group on the surface.", "molecules": ["gallium trichloride"], "series": [{"series": "exchange with a surface group, as the reaction changes (crystal: AlN; face: (10-10); cover of the other sites: none; other atom's group: H; at a surface Al atom)", "what_changes": "the reaction", "here": "GaCl₃(g) + NH₂* → NH(GaCl₂)* + HCl(g)"}, {"series": "exchange with a surface group, as the crystal changes (reaction: GaCl₃(g) + NH₂* → NH(GaCl₂)* + HCl(g); face: (10-10); cover of the other sites: none; other atom's group: H)", "what_changes": "the crystal", "here": "AlN, at a surface Al atom"}], "method": {"slab": "The slab has 6 atomic layers, and was built at the bulk's r²SCAN+rVV10 lattice constants. Its lowest two layers are held, as is the underside's ending of H. The top's reconstruction and cover were chosen, and weren't tested against others. For this record DFT relaxed all but the 48 held atoms of the slab's 116 (Al₄₈N₄₉H₁₉), in a periodic cell of 12.42 by 9.95 Å at 90° (1.23 nm²) that is 25 Å high.", "dft": "Plane-wave PAW DFT in our DFT code, with a cutoff of 510 eV (around which the plane waves fade out), a 2×2 mesh of k-points shifted from Γ by 0.5 and 0.5 of a step, Gaussian smearing of 0.02 eV and a dipole correction. Each gas is one molecule in a box, at the same cutoff. Structures were converged on r²SCAN+rVV10's own forces, to 0.03 eV/Å unless a doubt says otherwise, by our optimiser, in which a learned potential only chooses the next point. Each energy is then a single point with a search for lower electronic states, magnetic ones included. The values in HSE06-D3(BJ), rev-vdW-DF2, RPBE and ωB97M-V are such single points on r²SCAN+rVV10's structures, and not those methods' own minima or saddles. RPBE has no dispersion term, so can put a state that dispersion binds, as it does a large adsorbed molecule, far too high.", "search": "Paths were searched with the potential PET-MAD (PET-MAD-S 1.6, learned from r²SCAN without spin), with D3(BJ) added. From 2 choices of reacting atoms it relaxed 107 poses with the bonds half made, tried to climb from 18 of them to saddles, and drove the bonds from 10 other starts, and found 9 paths, repeats included. One of the lowest paths was then tried in DFT. Each saddle has a negative curvature in DFT, and was followed down on both sides. A lower path, or another reaction altogether, may exist. Any barrier between the gas and the path's start wasn't searched for in DFT.", "zero_point_terms": "They are harmonic, from the vibrations of 8 atoms at and around the reacting bonds, with all the others held. Each is for r²SCAN+rVV10's own states, and needn't suit a method whose value is between others.", "warnings": "The optimiser's points go through the program's interface for dynamics, which can warn of a trajectory's energy whenever the search jumps to an unrelated structure. A real change of electronic state at a given structure shows against its single point, and is then listed as a doubt."}, "known_errors": ["This sort of step hasn't been checked against measurements. Where 17 of our saddles' energies from the gas were set against experiments, mostly for small molecules on silicon and metals, r²SCAN+rVV10 was off by 0.38 eV on average (70% of their mean size), and too low in 16. On the same structures the error was 0.30 eV (55%) in rev-vdW-DF2, 0.28 eV (51%) in RPBE.", "In 94 random steps of this kind, a second search with two to four times the tries found a path more than 0.1 eV lower, or one with no barrier, in 6, where barriers averaged 1.0 eV. Six slower ones hadn't ended, and neither search can find a mechanism that wasn't among its routes.", "On our structures, mostly of non-metals, VASP's single points repeated 133 of r²SCAN+rVV10's barriers to 0.008 eV on average (1% of their mean size), and 159 reaction energies to 0.012 eV (1%). A finer k-mesh moved such values by under 0.01 eV on average (under 1%), and by 0.17 eV at most.", "Energies are electronic ones, extrapolated to no smearing, with no zero-point, thermal or entropy terms and no spin–orbit coupling. They hold for this slab and coverage, and the slab's size wasn't varied for this case."], "doubts": ["Some of these results are doubtful; see the notes after them."], "reacting_bonds": {"site_and_mechanism": "the two bonds swap partners", "bonds_to_form": ["Ga117–N114", "Cl118–H116"], "bonds_to_break": ["N114–H116"], "bonds_free_to_break_or_stay": ["Ga117–Cl118"]}, "outcome": "One saddle was found on the path. After that the atoms had to be dragged into the product's bonding, and fell out of it when they were let go, so the path's end is no minimum. The path's end lies 0.56 eV above the saddle, so the whole step needs more than its barrier. The path's largest rise is from intermediate 1 to the products apart.", "values": [{"quantity": "barrier, for a part of the step", "definition": "The energy of the saddle less that of the path's start.", "eV": {"r²SCAN+rVV10": 2.35, "HSE06-D3(BJ)": 2.4, "rev-vdW-DF2": 2.21, "RPBE": 2.13, "ωB97M-V": 2.56}, "agreement": "The slab's 4 methods with dispersion span 0.35 eV, or 15% of r²SCAN+rVV10's value.", "zero_point_term_to_add_eV": {"r²SCAN+rVV10": -0.19}}, {"quantity": "saddle's energy from the gas, for a part of the step", "definition": "The energy of the saddle less that of the reactants apart. It's negative where the saddle lies below the gas's level.", "eV": {"r²SCAN+rVV10": -1.48, "HSE06-D3(BJ)": -1.7, "rev-vdW-DF2": -1.26, "RPBE": -0.2, "ωB97M-V": -1.34}, "agreement": "The slab's 4 methods with dispersion agree on the sign, and span 0.44 eV, or 30% of r²SCAN+rVV10's value. RPBE, without dispersion, has the same sign as r²SCAN+rVV10.", "zero_point_term_to_add_eV": {"r²SCAN+rVV10": -0.15}}, {"quantity": "largest rise", "definition": "Each method's own largest rise from one state to a later one, between the reactants and the products, among the states that it calculated. In r²SCAN+rVV10 it's from intermediate 1 to the products apart.", "eV": {"r²SCAN+rVV10": 3.07, "HSE06-D3(BJ)": 3.18, "rev-vdW-DF2": 2.8, "RPBE": 2.39, "ωB97M-V": 3.07}, "agreement": "The slab's 4 methods with dispersion span 0.38 eV, or 12% of r²SCAN+rVV10's value.", "zero_point_term_to_add_eV": {"r²SCAN+rVV10": -0.18}}, {"quantity": "adsorption energy", "definition": "The energy of the path's start less that of the reactants apart. It's negative where the gas binds, before it reacts. Only places near the reacting sites were searched.", "eV": {"r²SCAN+rVV10": -3.83, "HSE06-D3(BJ)": -4.09, "rev-vdW-DF2": -3.46, "RPBE": -2.32, "ωB97M-V": -3.9}, "agreement": "The slab's 4 methods with dispersion agree on the sign, and span 0.63 eV, or 16% of r²SCAN+rVV10's value. RPBE, without dispersion, has the same sign as r²SCAN+rVV10.", "zero_point_term_to_add_eV": {"r²SCAN+rVV10": 0.04}}, {"quantity": "reaction energy", "definition": "The energy of the products apart less that of the reactants apart. It's negative where the step releases energy. The surface after was relaxed from this path's end, and may not be in its lowest form.", "eV": {"r²SCAN+rVV10": -1.22, "HSE06-D3(BJ)": -1.43, "rev-vdW-DF2": -1.06, "RPBE": -0.37, "ωB97M-V": -1.25}, "agreement": "The slab's 4 methods with dispersion agree on the sign, and span 0.37 eV, or 30% of r²SCAN+rVV10's value. RPBE, without dispersion, has the same sign as r²SCAN+rVV10.", "zero_point_term_to_add_eV": {"r²SCAN+rVV10": -0.14}}], "notes": ["Where two minima follow each other on the path, the saddle between them wasn't located. They can differ in conformation or in bonding.", "No rate is given, since the barrier or the vibrations that were calculated don't support one."], "states": {"about": "All of these are r²SCAN+rVV10's, unless a key names another method. An atom's number is its place in the cell, and a bonded neighbour is any atom within about 1.3 times the sum of the covalent radii, which at a saddle can be a mere contact. Energies count from the surface before the step, with any arriving gas far away. An imaginary wavenumber is from DFT's curvature along a direction that the optimiser's model gave, so its size is a lower limit. Stiff vibrations are the harmonic ones above 1300 cm⁻¹, of the atoms around the reacting bonds alone. A slab's gap and edges are those of the whole thin slab at its k-points, surface states and underside included, so they aren't the material's own. Those points omit Γ, so they can overstate even the slab's gap, and serve only to compare states. Where a molecule has no bound empty level, its LUMO is a state of its box. The dipole is the whole cell's, and is positive where its positive end is on top.", "in_order": [{"state": "the surface before the step", "is": "a minimum", "lengths_Å": {"N114–H116": 1.02}, "stiff_vibrations_per_cm": [1576, 3436, 3531], "bonded_neighbours_Å": {"N114": "H116 1.02, H115 1.02, Al2 1.99, Al1 2.07", "H116": "N114 1.02"}, "bader_charges_e": {"N114": -1.58, "H116": 0.36}, "gap_eV": {"r²SCAN+rVV10": 3.1, "HSE06-D3(BJ)": 3.82}, "band_edges_from_the_vacuum_eV": {"r²SCAN+rVV10": {"highest_filled": -5.1, "lowest_empty": -2.01}, "HSE06-D3(BJ)": {"highest_filled": -5.59, "lowest_empty": -1.77}}, "dipole_e_Å": 1.31}, {"state": "the arriving gas", "is": "a molecule of GaCl₃", "lengths_Å": {"Ga117–Cl118": 2.1}, "bonded_neighbours_Å": {"Ga117": "Cl118 2.10, Cl119 2.10, Cl120 2.10", "Cl118": "Ga117 2.10"}, "bader_charges_e": {"Ga117": 1.61, "Cl118": -0.54}, "homo_lumo_gap_eV": {"r²SCAN+rVV10": 5.66, "HSE06-D3(BJ)": 6.6}}, {"state": "the path's start", "is": "a minimum", "energy_eV": -3.83, "lengths_Å": {"Ga117–N114": 3.19, "Cl118–H116": 2.55, "N114–H116": 1.02, "Ga117–Cl118": 2.2}, "stiff_vibrations_per_cm": [1588, 3415, 3504], "bonded_neighbours_Å": {"N114": "H116 1.02, H115 1.02, Al2 1.98, Al1 2.06", "H116": "N114 1.02", "Ga117": "N5 1.89, Cl120 2.17, Cl118 2.20, Cl119 2.30", "Cl118": "Ga117 2.20"}, "bader_charges_e": {"N114": -1.62, "H116": 0.39, "Ga117": 1.64, "Cl118": -0.63, "sum over the atoms from the gas": -0.34}, "gap_eV": {"r²SCAN+rVV10": 3.33, "HSE06-D3(BJ)": 4.1}, "dipole_e_Å": 0.7, "other_bonds_since_the_reactants": "N5–Ga117 and Al9–Cl119 formed"}, {"state": "the saddle", "is": "a saddle", "energy_eV": -1.48, "lengths_Å": {"Ga117–N114": 2.05, "Cl118–H116": 1.43, "N114–H116": 1.5, "Ga117–Cl118": 3.21}, "angles_deg": {"H116–N114–Ga117": 81, "Cl118–Ga117–N114": 63, "N114–H116–Cl118": 173, "Ga117–Cl118–H116": 42}, "imaginary_wavenumber_per_cm": 254, "stiff_vibrations_per_cm": [1314, 3450], "bonded_neighbours_Å": {"N114": "H115 1.02, Ga117 2.05, Al1 2.09, Al2 2.10", "H116": "Cl118 1.43", "Ga117": "N5 1.89, N114 2.05, Cl120 2.14, Cl119 2.38", "Cl118": "H116 1.43"}, "bader_charges_e": {"N114": -1.72, "H116": 0.4, "Ga117": 1.65, "Cl118": -0.54}, "gap_eV": {"r²SCAN+rVV10": 3.22, "HSE06-D3(BJ)": 4.02}, "dipole_e_Å": 0.5, "other_bonds_since_the_reactants": "N5–Ga117 and Al9–Cl119 formed"}, {"state": "intermediate 1", "is": "a minimum", "energy_eV": -4.28, "lengths_Å": {"Ga117–N114": 2.0, "Cl118–H116": 2.34, "N114–H116": 1.02, "Ga117–Cl118": 4.46}, "stiff_vibrations_per_cm": [1571, 3355, 3521], "bonded_neighbours_Å": {"N114": "H115 1.02, H116 1.02, Al1 1.95, Ga117 2.00", "H116": "N114 1.02", "Ga117": "N5 1.89, N114 2.00, Cl120 2.15, Cl119 2.39", "Cl118": "Al2 2.17"}, "bader_charges_e": {"N114": -1.49, "H116": 0.43, "Ga117": 1.65, "Cl118": -0.84}, "gap_eV": {"r²SCAN+rVV10": 3.25, "HSE06-D3(BJ)": 4.03}, "dipole_e_Å": 0.7, "other_bonds_since_the_reactants": "Al2–Cl118, N5–Ga117 and Al9–Cl119 formed, and Al2–N114 parted"}, {"state": "the path's end", "is": "no minimum, but the point to which the atoms were dragged", "energy_eV": -0.93, "lengths_Å": {"Ga117–N114": 1.86, "Cl118–H116": 1.28, "N114–H116": 2.72, "Ga117–Cl118": 4.77}, "other_bonds_since_the_reactants": "N5–Ga117 and Al9–Cl119 formed, and Al2–N114 and Ga117–Cl119 parted"}, {"state": "the surface after the step", "is": "a minimum", "lengths_Å": {"Ga117–N114": 1.96}, "stiff_vibrations_per_cm": [3499], "bonded_neighbours_Å": {"N114": "H115 1.02, Ga117 1.96, Al1 2.04, Al2 2.05", "Ga117": "N5 1.90, N114 1.96, Cl120 2.15, Cl119 2.40"}, "bader_charges_e": {"N114": -1.76, "Ga117": 1.61}, "gap_eV": {"r²SCAN+rVV10": 3.18, "HSE06-D3(BJ)": 3.94}, "band_edges_from_the_vacuum_eV": {"r²SCAN+rVV10": {"highest_filled": -5.85, "lowest_empty": -2.66}, "HSE06-D3(BJ)": {"highest_filled": -6.36, "lowest_empty": -2.42}}, "dipole_e_Å": 0.78, "other_bonds_since_the_reactants": "N5–Ga117 and Al9–Cl119 formed"}, {"state": "the leaving gas", "is": "a molecule of HCl", "lengths_Å": {"Cl118–H116": 1.28}, "stiff_vibrations_per_cm": [2972], "bonded_neighbours_Å": {"H116": "Cl118 1.28", "Cl118": "H116 1.28"}, "bader_charges_e": {"H116": 0.29, "Cl118": -0.29}, "homo_lumo_gap_eV": {"r²SCAN+rVV10": 7.77, "HSE06-D3(BJ)": 8.29}}]}, "structures": {"about": "Positions in Å of the reacting groups and the atoms that hold them, with the vacuum along +z. The slab is periodic in its plane, so two bonded atoms may be printed a cell apart. The minima and saddles are r²SCAN+rVV10's.", "the path's start": "Al1 1.72 2.37 13.79; Al2 4.49 2.38 13.75; N5 1.58 4.30 13.82; Al9 1.51 7.60 13.70; N114 3.18 2.05 15.20; H115 3.15 1.05 15.41; H116 3.22 2.51 16.10; Ga117 1.53 4.74 15.65; Cl118 3.44 4.97 16.74; Cl119 0.90 6.94 15.86; Cl120 0.25 3.32 16.67", "the saddle": "Al1 1.70 2.39 13.67; Al2 4.46 2.45 13.79; N5 1.56 4.28 13.70; Al9 1.59 7.55 13.74; N114 3.00 2.59 15.29; H115 2.86 1.86 15.99; H116 3.92 3.35 16.20; Ga117 1.85 4.26 15.57; Cl118 4.72 4.22 17.02; Cl119 2.04 6.61 15.87; Cl120 0.40 3.69 17.03", "the surface after the step": "Al1 1.70 2.37 13.69; Al2 4.43 2.47 13.81; N5 1.57 4.28 13.70; Al9 1.61 7.55 13.73; N114 2.98 2.59 15.25; H115 2.98 1.96 16.05; Ga117 1.94 4.22 15.56; Cl119 2.28 6.58 15.85; Cl120 0.47 3.83 17.08"}, "notes_on_the_results": {"doubts": ["As relaxed, the surface differs from the surface as it was built and described: it has gained 1 Al–N bond.", "The search met a form of the surface 0.23 eV below the one that it began from, and energies count from the lower. A state that doesn't share that form may be too high by about as much."]}, "run_times": ["relaxations with the learned potential PET-MAD and D3(BJ) (116 atoms): 75 s on 8 vCPUs (Intel Xeon).", "search for the step's paths with the learned potential PET-MAD and D3(BJ) (120 atoms): 2,498 s on 16 vCPUs (Intel Xeon).", "r²SCAN+rVV10 relaxation in our DFT code, with the learned potential PET-MAD choosing the steps, 4 runs (116 to 120 atoms): 59 to 152 s each on 16 vCPUs (AMD EPYC, Intel Xeon).", "r²SCAN+rVV10 single point in our DFT code, with a search for lower electronic states, 8 runs (116 to 120 atoms): 76 to 143 s each on 16 vCPUs (AMD EPYC, AMD EPYC 9755, Intel Xeon).", "r²SCAN+rVV10 relaxation of a molecule in our DFT code, with the learned potential PET-MAD choosing the steps, 2 runs (2 to 4 atoms): 15 to 40 s each on 8 vCPUs (AMD EPYC, Intel Xeon).", "r²SCAN+rVV10 single point of a molecule in our DFT code, with a search for lower electronic states, 2 runs (2 to 4 atoms): 17 to 19 s each on 8 vCPUs (AMD EPYC, AMD EPYC 9755).", "r²SCAN+rVV10 search for saddles and their ends in our DFT code, with the learned potential PET-MAD choosing the steps (120 atoms): 1,057 s on 16 vCPUs (AMD EPYC).", "rev-vdW-DF2 single point of a molecule in our DFT code, with a search for lower electronic states, 2 runs (2 to 4 atoms): 13 to 35 s each on 8 vCPUs (AMD EPYC, Intel Xeon).", "RPBE single point of a molecule in our DFT code, with a search for lower electronic states, 2 runs (2 to 4 atoms): 8 to 24 s each on 8 vCPUs (AMD EPYC, Intel Xeon).", "HSE06-D3(BJ) single point of a molecule in our DFT code, with a search for lower electronic states, 2 runs (2 to 4 atoms): 12 to 15 s each on 8 vCPUs (AMD EPYC, AMD EPYC 9755).", "ωB97M-V single point of a molecule in our DFT code, with a search for lower electronic states, 2 runs (2 to 4 atoms): 29 to 57 s each on 8 vCPUs (AMD EPYC, AMD EPYC 9755).", "rev-vdW-DF2 single point in our DFT code, with a search for lower electronic states (116 atoms): 75 s on 16 vCPUs (Intel Xeon).", "RPBE single point in our DFT code, with a search for lower electronic states (116 atoms): 100 s on 16 vCPUs (Intel Xeon).", "HSE06-D3(BJ) single point in our DFT code, with a search for lower electronic states (116 atoms): 15 s on one H100.", "ωB97M-V single point in our DFT code, with a search for lower electronic states (116 atoms): 41 s on one H100.", "rev-vdW-DF2 single points on 4 structures in our DFT code, with a search for lower electronic states (120 atoms): 217 s on 16 vCPUs (AMD EPYC).", "RPBE single points on 4 structures in our DFT code, with a search for lower electronic states (120 atoms): 271 s on 16 vCPUs (AMD EPYC 9755).", "HSE06-D3(BJ) single points on 4 structures in our DFT code, with a search for lower electronic states (120 atoms): 82 s on one H100.", "ωB97M-V single points on 4 structures in our DFT code, with a search for lower electronic states (120 atoms): 162 s on one H100.", "r²SCAN+rVV10 force constants by finite differences in our DFT code, 5 runs (116 to 120 atoms): 335 to 2,259 s each on 16 vCPUs (AMD EPYC, AMD EPYC 9755, Intel Xeon).", "r²SCAN+rVV10 force constants by finite differences in our DFT code, 2 runs (2 to 4 atoms): 31 to 50 s each on 8 vCPUs (AMD EPYC, AMD EPYC 9755)."]}